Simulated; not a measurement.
{"formula": "Ca2Rh2AsP", "space_group": "Pmc2_1", "property": "band gap", "method": {"name": "HSE06, without phonons or spin–orbit coupling", "program": "dft", "known_error": "In our tests HSE06 closed several narrow gaps, of up to 0.3 eV, and an optical one of 0.75 eV. A zero can also be false where the real crystal has a lower symmetry."}, "values": {"band_gap_eV": 0.0}, "structure": {"cell": {"a": 4.337, "b": 8.231, "c": 6.737}, "sites": [["Ca", "2a", 0, 0.0995, 0], ["Ca", "2a", 0, 0.3715, 0.4552], ["Rh", "2b", 0.5, 0.1611, 0.6966], ["Rh", "2b", 0.5, 0.3528, 0.0778], ["As", "2b", 0.5, 0.125, 0.3288], ["P", "2b", 0.5, 0.4219, 0.7599]], "relaxed_in": "r²SCAN", "starting_structure": "a calculated one, made by putting other elements into a structure from the Materials Project or the Crystallography Open Database and relaxing it with the learned potential PET-OMat"}, "ground_state": {"method": "r²SCAN", "program": "dft", "energy_above_hull_meV_per_atom": 50, "band_gap_eV": 0.0, "magnetic_order": "none"}, "run_times": {"this_property": ["HSE06 single point with band energies (12 atoms, 72 k-points, bands at 7 k-points): 45 s on 16 vCPUs (AMD EPYC)."]}}